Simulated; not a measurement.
{"material": "amorphous Ge₆Te₇₇S₁₇", "nominal_atomic_percent": {"Ge": 6.0, "S": 17.0, "Te": 77.0}, "how_its_cells_were_made": "A learned potential (a NEP) cooled 6 melts of about 100 atoms (starting temperature 1200 K) at 0.7 K/ps, under 0.3 GPa, and another, PET-MAD, annealed them. VASP, in r²SCAN+rVV10 without spin, then relaxed each glass's atoms and volume at 0 K. The melts were cooled under a load, which was chosen to bring six trial glasses near their measured densities. So fast a quench leaves more disorder than a real glass has, and the composition may really crystallise or unmix.", "caution": "Some of these results are doubtful; see the notes after them.", "cell": "Number 2 of 6. One cell's values scatter about the glass's.", "atoms_in_the_cell": {"Ge": 6, "S": 17, "Te": 77}, "structure": {"method": "A learned potential's quench, last relaxed in r²SCAN+rVV10 by our DFT code.", "cubic_cell_side_angstrom": 15.075, "positions_angstrom": {"Ge": [[6.75, 4.77, 4.83], [11.83, 3.6, 14.38], [11.3, 6.18, 8.68], [11.95, 3.81, 11.01], [9.47, 5.89, 5.52], [10.62, 4.88, 2.27]], "S": [[9.7, 3.91, 13.9], [12.51, 4.85, 1.07], [0.23, 10.55, 7.37], [4.93, 4.48, 6.09], [12.32, 1.45, 14.72], [1.21, 9.84, 4.07], [13.4, 3.86, 9.25], [8.49, 3.94, 6.02], [9.79, 7.17, 7.34], [9.29, 6.47, 1.4], [10.33, 5.3, 10.51], [11.32, 5.75, 4.3], [7.68, 6.81, 4.56], [10.98, 1.86, 11.46], [9.86, 2.84, 2.5], [12.1, 4.32, 7.72], [13.16, 4.46, 12.76]], "Te": [[13.62, 8.45, 2.08], [4.71, 10.67, 12.35], [3.04, 4.52, 13.67], [5.79, 6.58, 11.3], [6.92, 1.2, 4.15], [14.97, 14.93, 1.89], [10.34, 13.17, 14.01], [1.8, 5.42, 11.32], [7.49, 0.9, 10.78], [6.22, 9.64, 4.33], [13.71, 12.07, 10.56], [1.33, 3.04, 6.48], [14.31, 3.86, 5.15], [6.19, 3.01, 14.11], [4.42, 0.54, 8.25], [13.45, 12.37, 1.77], [5.1, 6.37, 1.46], [2.69, 13.57, 14.82], [2.11, 12.03, 6.75], [14.53, 8.47, 13.27], [13.54, 12.53, 13.94], [1.16, 2.66, 14.46], [5.13, 11.66, 0.3], [10.8, 13.23, 1.94], [9.68, 10.67, 6.58], [2.89, 4.09, 3.01], [10.58, 1.63, 8.22], [11.86, 12.99, 4.72], [1.3, 0.51, 12.62], [1.0, 13.58, 4.67], [1.37, 12.79, 10.7], [0.73, 7.53, 0.65], [6.85, 9.92, 8.87], [0.81, 1.81, 10.16], [10.62, 1.71, 5.45], [4.23, 0.53, 4.44], [3.07, 8.29, 3.84], [1.51, 6.33, 7.62], [7.32, 14.8, 1.83], [10.51, 10.75, 10.58], [1.08, 11.52, 13.75], [7.43, 13.26, 10.16], [3.09, 9.53, 0.76], [12.51, 14.94, 11.01], [1.33, 14.34, 8.35], [6.34, 3.96, 2.39], [3.4, 8.17, 6.64], [0.31, 4.59, 2.58], [11.78, 9.25, 0.16], [14.42, 6.9, 6.18], [13.26, 7.81, 9.15], [7.97, 8.23, 10.9], [7.56, 14.35, 13.74], [11.97, 8.57, 11.51], [9.14, 10.76, 13.16], [8.98, 9.96, 4.04], [7.02, 1.65, 8.15], [10.74, 14.02, 8.92], [1.89, 11.66, 2.56], [8.87, 13.32, 6.19], [3.17, 1.45, 2.05], [13.03, 0.39, 5.21], [8.61, 1.71, 0.05], [1.76, 8.12, 11.76], [12.68, 1.34, 2.12], [4.79, 13.15, 11.2], [13.46, 12.02, 7.75], [6.63, 4.18, 9.96], [5.01, 0.64, 13.31], [6.5, 7.73, 14.57], [4.23, 9.75, 9.64], [3.39, 2.75, 9.66], [7.5, 10.02, 0.69], [5.32, 12.26, 4.32], [6.15, 12.88, 6.92], [10.37, 6.98, 14.38], [5.32, 5.86, 8.08]]}}, "density": {"method": "The volume that VASP's r²SCAN+rVV10 gave after the learned potential's quench.", "known_error": "It was about 4% under the measured density in 32 chalcogenide glasses and films.", "g_per_cm3": 5.24}, "thermal_conductivity": {"method": "Calculated by the harmonic theory of Allen and Feldman, in r²SCAN+rVV10 without spin, by our plane-wave PAW DFT code. That relaxed the cell's atoms again at its volume, to 0.003 eV/Å, and found its force constants by perturbation theory, at 300 eV and Γ. They were interpolated to 4×4×4 wavevectors. The long-ranged forces of the Born charges are left out in this cell, where the filled and empty levels at that k-point, which may be a defect's, lie within 0.5 eV, and the levels there are smeared by 0.05 eV. A mode's diffusivity sums its couplings to the others by the heat flux, and we gave that sum's delta function a Gaussian's standard deviation of 0.29 meV, which is four spacings of the lower half of the modes. The modes have Bose–Einstein statistics, and the structure is frozen at every temperature. Anharmonicity, the long free paths of sound waves, any electrons' heat and a film's interfaces are left out.", "known_error": "It usually reads low, and it failed its check on changes. For about 35 chalcogenide glasses and films at room temperature, it gave a median of about 0.75 of the measured value, and 0.6 to 1.15 for eight in ten. Most bulk selenides read about 0.7, as did Ge₂Sb₂Te₅, the best-measured film, while one laboratory's films and two Te-rich glasses mostly read high. It followed the changes among bulk Ge–Ga–Se glasses, but among like tellurides it did worse than assuming none. Other temperatures are unchecked, and many such glasses soften or crystallise below 600 K.", "cautions": ["Some of these results are doubtful; see the notes after them."], "at_300_k_w_per_m_k": 0.137, "along_x_y_and_z_at_300_k_w_per_m_k": [0.116, 0.122, 0.174], "by_temperature_w_per_m_k": {"100 K": 0.128, "150 K": 0.133, "200 K": 0.136, "250 K": 0.137, "300 K": 0.137, "400 K": 0.138, "500 K": 0.138, "600 K": 0.139}, "notes_on_the_results": {"cautions": ["In this cell, some interpolated modes away from Γ are imaginary, and are left out."]}}, "notes_on_the_results": {"caution": ["Some or all of this glass's cells have partly unmixed, into domains about as wide as a cell. So the values can depend on the cell's size, and needn't be a uniform glass's. "]}, "run_times": ["r²SCAN+rVV10 relaxation, perturbation theory and Allen–Feldman sums in our DFT code (100 atoms): 2,668 s on 16 vCPUs (AMD EPYC)."]}